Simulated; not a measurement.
{"formula": "AlAsS4", "space_group": "P222", "property": "Bader charges", "method": {"name": "r²SCAN+rVV10, with Bader's analysis of the density", "program": "our DFT code", "known_error": "In our tests on over 100 crystals, our DFT code's and VASP's mean charges of an element differed by 0.01 e in the median, and by about 0.3 e at most, in perchlorates, where our DFT code's match a calculation with all the electrons."}, "notes": ["A Bader charge is not an oxidation state: in a salt it's usually smaller, and in an alloy it also counts how the atoms share the space.", "Our own script averages the atoms' charges, and gives any maximum of the density on a bond between two like atoms of a non-metal or metalloid to those atoms.", "The remaining notes are on the crystal's structure and ground state.", "The gap in r²SCAN+rVV10 is typically 20 to 30% too narrow, by our tests."], "caution": "The crystal's structure or ground state is in some doubt; see the notes after the results.", "structure": {"cell": {"a": 5.842, "b": 5.842, "c": 9.008}, "sites": [["Al", "1a", 0, 0, 0], ["Al", "1g", 0, 0.5, 0.5], ["As", "1b", 0.5, 0, 0], ["As", "1d", 0, 0, 0.5], ["S", "4u", 0.211, 0.2409, 0.374], ["S", "4u", 0.2609, 0.2154, 0.8768]], "relaxed_in": "r²SCAN+rVV10", "starting_structure": "a calculated one from the Alexandria database"}, "values": {"mean_charges_e": {"Al": 2.35, "As": 1.19, "S": -0.88}, "mean_basin_volumes_Å3": {"Al": 5.2, "As": 14.2, "S": 33.6}}, "ground_state": {"method": "r²SCAN+rVV10", "program": "our DFT code", "energy_above_hull_meV_per_atom": 106, "magnetic_order": "none"}, "notes_on_the_results": {"notes": ["The remaining notes are on the crystal's structure and ground state.", "The crystal's relaxation moved far from the starting structure.", "Another structure of this formula, one built by analogy with a form of AlPS₄, in space group P-42c, lies 19 meV per atom below the crystal."]}, "run_times": {"this_property": ["Our DFT code, r²SCAN+rVV10 single point with Bader charges (12 atoms, 150 k-points): 35 s on 4 vCPUs (AMD EPYC)."]}}